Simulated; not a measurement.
{"formula": "Ti4Fe", "space_group": "I4/mmm", "property": "magnetic ground state among collinear orders", "method": {"name": "r²SCAN", "program": "dft", "known_error": "On metals with no moment on V to Ni or in an f shell in our tests, it told rightly whether a magnet has a net moment or is an antiferromagnet in 4 of 7, gave moments to 7 of 18 that have no magnetic order, and made weak magnets' moments several times too large. Its competing phases and elements may have used any of our builds. Put on one zero, their energies agreed within 0.13 meV per atom in nine of ten, but about one magnetic run in fifty ended in another state."}, "notes": ["The moments are spins alone, and a site's is that within a sphere whose radius is about 0.4 of its atom's shortest bond.", "A label such as Ti1 counts that element's sites, in the structure's order.", "Another structure of this formula, one from Alexandria in space group I4/m, lies 19 meV per atom below the crystal.", "r²SCAN puts the magnetic metals Cr, Fe and Co too low in energy beside many of their compounds, so one that has been made can seem unstable, most of all where that element is among its competing phases."], "caution": "Some of these results are doubtful; see the notes after them.", "values": {"magnetic_order": "antiferromagnetic", "kind_of_order_is_decided_in_this_method": false, "net_moment_μB_per_formula_unit": 0.0, "site_moments_μB": {"Ti1": [0.38, -0.38], "Fe": [0.07, -0.07]}, "list_of_orders": [{"order": "the ground state's order (spins opposed in half of the Ti1–Ti1 pairs at 2.92 Å and all at 2.96 Å)", "energy_meV_per_magnetic_atom": -0.5}, {"order": "no moments", "energy_meV_per_magnetic_atom": 0}]}, "structure": {"cell": {"a": 2.967, "c": 17.517}, "sites": [["Ti", "4e", 0, 0, 0.1921], ["Ti", "4e", 0, 0, 0.4168], ["Fe", "2a", 0, 0, 0]], "relaxed_in": "r²SCAN", "starting_structure": "a calculated one from the Alexandria database"}, "ground_state": {"method": "r²SCAN", "program": "dft", "energy_above_hull_meV_per_atom": 61}, "notes_on_the_results": {"notes": ["By their coarse meshes of k-points, the list's energies can be several meV off.", "The magnetic order is undecided, since the lowest states are too close to rank with confidence. The values are for one of them. Spins are opposed in half of the Ti1–Ti1 pairs at 2.92 Å and in all at 2.97 Å. The spins form alternating (110) layers, 2.1 Å apart. DFT often gives a metal weak moments that the real one lacks, so this one's may not be real.", "This is the lowest state found from ten collinear starts. The list's distances and energies, per magnetic atom, are from rougher runs with fewer k-points, on the structure relaxed from parallel spins. With the two compared states relaxed and with the full k-points, this state lies 2.0 meV per magnetic atom below the state whose large Fe spins are parallel. The atoms that count as magnetic here are half of the Ti."]}}